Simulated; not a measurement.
{"fragment": "P2", "formula": "P2", "face": "Al₃Sc(111)", "about": "Part of a survey of atoms and small clusters of C, B, Si and P, some with N or O, which a precursor or co-reactant might leave in the thermal atomic layer deposition of Al3Sc on itself. The slab was cut from the crystal at rev-vdW-DF2's lattice (a = 4.094 Å), and is 7.3 Å thick, with its lowest 50% of atoms held and Al and Sc outermost. In rev-vdW-DF2 it had the lowest surface energy of 9 endings of 5 low-index faces that aren't polar, each in its smallest cell, at chemical potentials midway between those of the film's equilibria with its two neighbouring solids. In rev-vdW-DF2's tests of this slab with Cl, CO and an adatom, a finer k-mesh than the energies' moved an energy of adsorption by up to 0.03 eV (2.3%), a wider cell (where the site was the same) by 0.04 eV (2.8%), and more held layers by 0.11 eV (7.6%), where the percentages are of those energies' mean size.", "method": "Plane-wave PAW DFT. rev-vdW-DF2 made the structures and vibrations, from starts that learned potentials proposed, and r²SCAN+rVV10, optB88-vdW and RPBE are single points on those structures. optB88-vdW is close kin to rev-vdW-DF2, so their agreement shows little, and RPBE has no dispersion, so it binds large fragments too weakly. A star marks what is adsorbed. Each fragment is alone in its cell on a clean face, where a film that grows is crowded and rough. Energies are electronic, with no zero-point energy unless they say so. The slab is Al48Sc16, with its lowest 32 atoms held, in a cell of 1.16 nm² by 22.5 Å, with a dipole correction. Its k-mesh is 2×2 shifted for structures and 3×3 shifted for energies, which are extrapolated from a Gaussian smearing of 0.2 eV. Each energy had a search for lower electronic states. rev-vdW-DF2's also tested for a magnet, and the other methods have spin only where it found one. Free molecules and solids were relaxed in rev-vdW-DF2 too, in cells and meshes of their own, and each method has one cutoff for them and the slab. Atoms count as bonded within 1.22 times the sum of their covalent radii plus 0.1 Å, and hollows of different stacking aren't told apart. Wavenumbers are with the slab held still, so by the reduced mass the stretch of a bond to one of its atoms is too low, by up to about half where that atom is much the lighter.", "search": "The learned potential PET-MAD relaxed 40 starts, which were made by docking it at random sites. It then tried 16 changes to the lowest. Another learned potential relaxed 48 more starts. DFT relaxed 2 of the proposed structures.", "known_errors": ["Against 9 binding energies of H, O and small molecules on Ru, Rh and Ir, derived from measurements, the mean absolute error was 0.33 eV (29% of the mean size) in rev-vdW-DF2, 0.49 (43%) in r²SCAN+rVV10, 0.33 (29%) in optB88-vdW and 0.29 (25%) in RPBE. In rev-vdW-DF2, all of them were too strong. RPBE's error is mostly that of NH₃ and two alkanes, which it binds too weakly or not at all. In rev-vdW-DF2, 7 differences between them of over 0.2 eV (0.61 on average) were 25% off, and 100% had the right sign. So rev-vdW-DF2 missed our pass mark (0.2 eV and 25%, with differences under 50% off and 85% right in sign). Trends between faces are barely tested. No measured case had a halogen, a precursor or a large ligand, or was on Mo or a compound.", "No measured case had B, Si, P, a bare cluster or a C–C scission, and the error in an energy of formation grows with each atom.", "A random 75 early fragments were searched again, about three times as hard and from another seed. In rev-vdW-DF2 that found a state over 0.1 eV lower (3% of a mean formation energy) in 6 of them, by at most 0.8 eV. The larger ones among them had had about 50 to 65 starts on PET-MAD, where later ones have 112."], "first_starts_that_became_something_else_on_PET-MAD": {"2 P*": 1}, "formation_energy_eV": {"reaction": "2 PH3(g) → P2* + 3 H2(g)", "rev-vdW-DF2": -1.99, "r²SCAN+rVV10": -1.99, "optB88-vdW": -1.98, "RPBE": -1.29, "range": "0.70 eV, 39% of their mean size (0.01 eV without RPBE)", "signs": "agree"}, "formation_energy_per_atom_eV": {"rev-vdW-DF2": -0.99, "r²SCAN+rVV10": -0.99, "optB88-vdW": -0.99, "RPBE": -0.65}, "in_rev-vdW-DF2": {"bonded": "P to 2 Al and 1 Sc (×2)", "bonds_to_the_slab_Å": {"P1–Al(s)": [2.42, 2.43], "P1–Sc(s)": [2.64], "P2–Al(s)": [2.43, 2.44], "P2–Sc(s)": [2.64]}, "own_bonds_Å": {"P1–P2": 2.29}, "bader_charge_e": -2.41, "bader_charges_e": {"P1": -1.21, "P2": -1.2}, "work_function_eV": {"clean": 4.43, "with_it": 4.65}, "d_band_centre_of_the_bonded_atoms_when_clean_eV": 1.95, "largest_move_of_a_slab_atom_Å": 0.25, "wavenumbers_cm-1": "163 176 198 259 261 340", "poses_and_their_eV_above_it_on_the_structures_mesh": [["P to 2 Al and 1 Sc (×2)", 0.0], ["P to 2 Al and 1 Sc (×2)", 0.06]], "structure_Å": "P1 0.00 0.00 1.65; P2 1.14 -1.98 1.65; Sc(s) -1.66 1.01 -0.14; Al(s) 1.32 1.15 -0.03; Al(s) -0.40 -1.55 -0.19; Sc(s) 1.18 -3.92 -0.14; Al(s) 2.79 -1.40 -0.03"}, "run_times": ["a search for a fragment's poses with the learned potential PET-MAD (66 atoms): 114 s on 16 vCPUs (AMD EPYC).", "relaxations with a learned potential, and not DFT (66 atoms): 7 s on one shared H100.", "rev-vdW-DF2 relaxation of a slab, 3 runs (64 to 66 atoms): 17 to 44 s each on 16 vCPUs (AMD EPYC, Intel Xeon).", "rev-vdW-DF2 single point on a slab, with a search for lower electronic states, 3 runs (64 to 66 atoms): 12 to 407 s each on 16 vCPUs (AMD EPYC, Intel Xeon).", "r²SCAN+rVV10 single point on a slab, with a search for lower electronic states, 2 runs (64 to 66 atoms): 49 to 69 s each on 16 vCPUs (AMD EPYC).", "optB88-vdW single point on a slab, with a search for lower electronic states, 2 runs (64 to 66 atoms): 29 to 30 s each on 16 vCPUs (AMD EPYC).", "RPBE single point on a slab, with a search for lower electronic states, 2 runs (64 to 66 atoms): 21 to 25 s each on 16 vCPUs (AMD EPYC, Intel Xeon).", "rev-vdW-DF2 force constants of an adsorbate by finite differences in the DFT code (66 atoms): 88 s on 16 vCPUs (AMD EPYC)."]}